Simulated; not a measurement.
{"material": "amorphous SiO₂/largely crystalline HfO₂ with an oxide layer of 50% Lu and 50% Nb", "family": "dipole layers between amorphous silica and largely crystalline hafnia", "design": {"dopant": "Nb", "codopant": "Lu", "share": 50}, "added_cations_1e14_per_cm2": {"Lu": 3.63, "Nb": 3.63}, "method": "Learned potentials made this structure. NEP89 quenched the two films, and PET-MAD relaxed them, and then, with every mass set to 25 u, melted the middle of the stack at 5000 K, held it at 3200 K for 4.5 ps, cooled it to 1400 K in 9 ps and then to 100 K, and relaxed it. r²SCAN at 500 eV (PAW, Γ point, dipole correction) then relaxed it for up to 12 steps, towards 0.12 eV/Å. Atoms tagged 0 stayed where the potentials put them, and those tagged 2 moved as one body. The undoped stacks' and crystalline oxides' values were calculated beforehand in the DFT code, with the same PAW files. A threshold shift is the vacuum step of a blank, which is the same stack with a layer of HfO₂, less this stack's.", "check_against_measurements": "This method missed its check: for six elements, differences between mean shifts were 0.32 V off, where 0.25 was allowed and predicting no change gives 0.44. That supports a large change's direction, and not its size. The other quantities are unchecked. No measured shift was compared for Lu. No measured shift was compared for Nb.", "limits": "There is no silicon channel, gate metal or fixed charge, and the layer was put at the interface by hand. The potentials have no explicit long-range electrostatics. PET-MAD's energies favour large dipoles more than r²SCAN's do, so it probably exaggerates differences between layers. The slab's free faces can set its gap. The melt's height is fixed by an assumed volume for each oxide, which the added thickness mostly repeats.", "note": "This is one small glass. Its step scatters from glass to glass by 0.6 to 1.2 V, depending on the layer, so only the mean of many is a prediction. A state's shares are as the DFT code divides it among the atoms, and another division would give other shares.", "zero_of_the_shifts": "The blank only adds HfO₂ to HfO₂, which should shift nothing, yet its vacuum step lies 0.26 ± 0.05 V from that of the stack with no layer, for an unknown cause. So the zero of these shifts is unsure by about that much, and those from the blank were mostly more negative than the measured ones.", "threshold_shift_of_all_cells_V": {"mean": 0.104, "standard_error": 0.074, "cells": 128, "mean_from_the_stack_with_no_layer": 0.369}, "r2SCAN": {"vacuum_step_hafnia_less_silica_eV": -1.448, "slab_gap_eV": 3.36, "highest_filled_state_shares": {"O": 0.93, "Si": 0.0, "Hf": 0.04, "Nb": 0.01, "Lu": 0.02}, "lowest_empty_state_shares": {"O": 0.32, "Si": 0.0, "Hf": 0.05, "Nb": 0.62, "Lu": 0.01}, "threshold_shift_V": -0.196, "largest_force_left_eV_per_angstrom": 0.091, "dopants": {"Lu": {"effective_coordination_number": 4.79, "oxygen_bond_angstrom": 2.174, "share_of_its_oxygens_on_Si": 0.32, "share_of_its_oxygens_on_Hf": 0.68}, "Nb": {"effective_coordination_number": 4.7, "oxygen_bond_angstrom": 1.922, "share_of_its_oxygens_on_Si": 0.1, "share_of_its_oxygens_on_Hf": 0.8}}, "Si_O_Si_bridges": 43, "oxygens_on_one_Si": 10, "O_O_bonds": 0}, "structure_from_the_learned_potentials": {"cell_angstrom": [10.5, 10.5, 29.0], "elements": "O Si Si O O Si Si O O Si O O Si O O O O O Si O O O O O O O O O Si O O Si O O O Si Si O O O Si O O O Si O O Si O O Si Si Si O Si O O O O Si O O Si Si Si O Si Si O O O O O O Hf O Hf Hf O O O O Hf Hf O Hf O O O O O O Hf Hf O O Hf Hf O O Hf O O Hf Hf O O O O Hf Hf O O Hf O O Hf O O O O O Hf O O Hf O Hf O Hf O O O O Hf O O O Hf O O O O Hf O O O O Nb O Nb O O O O O Lu Lu O O Nb O O Lu Lu Nb O O", "tags": "011101000001011010001111010101010000000011110111101000111001010111011001112211222121221112221211221122122221111211211122121212111222221211221121111111111111111111111111", "positions_angstrom": [[0.079, 10.281, 7.491], [9.892, 6.143, 12.308], [7.318, 5.785, 10.609], [1.007, 3.624, 9.693], [1.404, 2.57, 7.287], [6.979, 3.386, 8.901], [5.028, 10.358, 6.855], [2.867, 2.865, 5.177], [10.083, 4.404, 7.511], [9.795, 4.608, 5.899], [2.537, 8.238, 8.259], [8.462, 3.004, 9.471], [1.362, 2.436, 5.666], [8.703, 8.792, 11.445], [4.671, 0.56, 10.85], [9.0, 10.304, 5.332], [7.06, 7.24, 9.97], [5.268, 10.115, 8.434], [1.043, 3.939, 8.087], [8.203, 4.44, 5.548], [8.551, 9.172, 8.874], [6.555, 5.294, 11.911], [9.984, 2.656, 11.68], [0.469, 8.944, 10.079], [4.459, 1.349, 6.552], [10.486, 10.288, 12.601], [0.972, 0.906, 5.275], [4.108, 8.335, 10.332], [0.024, 10.211, 5.853], [1.991, 5.891, 18.619], [4.045, 9.175, 6.322], [5.8, 1.742, 11.126], [6.815, 3.069, 7.331], [0.403, 8.743, 5.332], [2.076, 5.134, 7.692], [9.358, 0.05, 8.543], [3.682, 5.298, 7.914], [0.218, 3.483, 5.139], [10.279, 6.094, 5.449], [7.656, 1.917, 5.212], [3.331, 6.857, 10.417], [2.631, 3.255, 16.104], [0.038, 3.318, 14.791], [2.154, 3.33, 12.212], [0.621, 7.326, 6.072], [3.979, 5.661, 9.487], [5.337, 2.551, 12.406], [5.005, 9.696, 10.007], [6.493, 9.561, 10.572], [2.228, 7.192, 5.862], [10.295, 9.006, 11.651], [4.264, 2.882, 6.023], [7.805, 0.562, 6.077], [8.265, 0.832, 7.622], [8.851, 1.977, 10.624], [5.858, 2.547, 9.705], [6.924, 4.939, 9.266], [6.435, 10.212, 6.073], [4.238, 3.925, 7.28], [2.138, 7.094, 17.552], [4.31, 6.599, 7.16], [0.16, 7.582, 12.395], [3.308, 7.849, 6.87], [0.825, 3.624, 11.302], [1.108, 7.892, 8.98], [9.723, 0.83, 9.892], [7.058, 3.302, 5.76], [7.744, 8.665, 10.179], [1.736, 6.797, 10.013], [5.545, 3.432, 5.143], [0.199, 7.421, 7.657], [7.506, 1.481, 11.382], [6.571, 6.083, 17.548], [0.421, 0.835, 15.492], [4.254, 3.736, 22.336], [0.372, 3.739, 23.81], [5.96, 8.88, 19.776], [10.026, 5.424, 15.579], [5.669, 5.491, 21.853], [3.14, 5.486, 22.048], [2.814, 0.234, 23.858], [7.728, 2.219, 14.214], [6.918, 1.985, 23.436], [0.402, 5.312, 19.748], [8.391, 5.486, 22.048], [6.918, 8.984, 23.436], [7.564, 8.907, 18.221], [1.805, 0.179, 19.987], [7.14, 2.091, 17.866], [8.063, 7.234, 23.86], [5.623, 3.739, 23.808], [5.667, 1.989, 21.85], [5.838, 2.111, 19.663], [1.669, 8.983, 23.437], [1.966, 8.534, 18.408], [9.674, 3.63, 20.137], [1.668, 5.485, 23.438], [4.255, 7.236, 22.337], [7.069, 7.103, 19.837], [8.891, 7.083, 16.272], [1.668, 1.985, 23.436], [0.373, 0.238, 23.809], [2.87, 9.945, 16.468], [9.506, 3.736, 22.336], [9.505, 7.237, 22.336], [0.372, 7.24, 23.812], [0.418, 1.99, 21.852], [7.021, 0.336, 19.644], [9.693, 0.23, 20.204], [5.019, 5.664, 16.106], [5.631, 5.562, 19.639], [3.141, 8.985, 22.048], [0.884, 7.146, 16.498], [8.573, 3.672, 18.21], [8.064, 0.234, 23.858], [4.506, 3.736, 20.21], [4.695, 9.055, 16.134], [1.786, 1.672, 18.032], [2.813, 7.232, 23.86], [3.14, 1.987, 22.047], [0.35, 4.086, 17.395], [8.39, 8.986, 22.048], [3.268, 0.155, 18.538], [2.814, 3.735, 23.861], [10.259, 7.286, 20.175], [9.504, 0.236, 22.335], [4.519, 0.151, 20.218], [6.647, 1.822, 15.832], [6.96, 3.927, 19.507], [4.254, 0.236, 22.335], [5.622, 0.24, 23.809], [0.419, 5.49, 21.853], [8.39, 1.987, 22.046], [5.622, 7.239, 23.811], [0.474, 9.128, 19.767], [0.419, 8.989, 21.852], [8.149, 0.372, 16.384], [1.658, 3.626, 19.949], [6.919, 5.485, 23.437], [5.669, 8.989, 21.853], [4.572, 7.294, 20.187], [4.497, 5.064, 17.969], [8.064, 3.735, 23.86], [0.571, 1.922, 19.749], [9.663, 1.877, 18.176], [4.872, 9.279, 18.083], [4.273, 5.012, 14.157], [5.491, 0.262, 15.533], [8.394, 0.292, 18.193], [4.406, 1.843, 18.274], [8.071, 7.066, 17.915], [5.863, 3.738, 15.645], [9.274, 5.73, 13.744], [0.613, 5.104, 11.93], [5.632, 7.444, 15.424], [3.494, 7.114, 16.661], [3.083, 3.616, 18.383], [9.729, 1.488, 13.798], [9.173, 5.661, 18.635], [8.519, 4.329, 16.352], [0.973, 2.6, 16.301], [10.06, 9.625, 17.968], [8.913, 5.866, 11.043], [6.328, 3.955, 13.478], [0.825, 9.387, 16.304], [2.67, 5.011, 13.184], [1.513, 5.559, 14.423], [3.277, 6.344, 11.964]]}, "structure_after_r2SCAN": {"cell_angstrom": [10.5, 10.5, 29.0], "elements": "O Si Si O O Si Si O O Si O O Si O O O O O Si O O O O O O O O O Si O O Si O O O Si Si O O O Si O O O Si O O Si O O Si Si Si O Si O O O O Si O O Si Si Si O Si Si O O O O O O Hf O Hf Hf O O O O Hf Hf O Hf O O O O O O Hf Hf O O Hf Hf O O Hf O O Hf Hf O O O O Hf Hf O O Hf O O Hf O O O O O Hf O O Hf O Hf O Hf O O O O Hf O O O Hf O O O O Hf O O O O Nb O Nb O O O O O Lu Lu O O Nb O O Lu Lu Nb O O", "tags": "011101000001011010001111010101010000000011110111101000111001010111011001112211222121221112221211221122122221111211211122121212111222221211221121111111111111111111111111", "positions_angstrom": [[0.079, 10.281, 7.491], [10.132, 6.008, 12.132], [7.579, 5.742, 10.477], [1.048, 3.517, 9.645], [1.404, 2.57, 7.287], [7.045, 3.438, 8.87], [5.028, 10.358, 6.855], [2.867, 2.865, 5.177], [10.083, 4.404, 7.511], [9.795, 4.608, 5.899], [2.537, 8.238, 8.259], [8.518, 3.028, 9.454], [1.362, 2.436, 5.666], [8.792, 8.829, 11.489], [4.694, 0.584, 10.776], [9.0, 10.304, 5.332], [7.147, 7.236, 10.087], [5.268, 10.115, 8.434], [1.043, 3.939, 8.087], [8.203, 4.44, 5.548], [8.556, 9.181, 8.911], [6.938, 5.041, 11.741], [10.07, 2.6, 11.654], [0.495, 8.9, 10.038], [4.459, 1.349, 6.552], [10.755, 10.139, 12.559], [0.972, 0.906, 5.275], [4.144, 8.332, 10.321], [0.024, 10.211, 5.853], [2.475, 5.54, 18.223], [4.045, 9.175, 6.322], [5.814, 1.767, 11.044], [6.815, 3.069, 7.331], [0.403, 8.743, 5.332], [2.076, 5.134, 7.692], [9.358, 0.05, 8.543], [3.682, 5.298, 7.914], [0.218, 3.483, 5.139], [10.279, 6.094, 5.449], [7.656, 1.917, 5.212], [3.4, 6.838, 10.4], [3.096, 3.031, 15.752], [0.418, 3.045, 14.535], [2.336, 3.118, 12.048], [0.621, 7.326, 6.072], [4.03, 5.634, 9.472], [5.351, 2.534, 12.349], [5.039, 9.691, 9.998], [6.515, 9.548, 10.607], [2.228, 7.192, 5.862], [10.406, 8.91, 11.608], [4.264, 2.882, 6.023], [7.805, 0.562, 6.077], [8.265, 0.832, 7.622], [8.898, 1.992, 10.599], [5.884, 2.661, 9.683], [7.109, 5.022, 9.087], [6.435, 10.212, 6.073], [4.238, 3.925, 7.28], [2.587, 6.782, 17.2], [4.31, 6.599, 7.16], [0.291, 7.485, 12.329], [3.308, 7.849, 6.87], [0.966, 3.482, 11.25], [1.134, 7.843, 8.966], [9.749, 0.824, 9.885], [7.058, 3.302, 5.76], [7.794, 8.678, 10.246], [1.801, 6.78, 10.011], [5.545, 3.432, 5.143], [0.199, 7.421, 7.657], [7.515, 1.507, 11.294], [7.052, 5.738, 17.216], [0.899, 0.592, 15.236], [4.754, 3.38, 21.916], [0.872, 3.383, 23.39], [6.431, 8.567, 19.352], [10.42, 5.15, 15.297], [6.169, 5.135, 21.433], [3.64, 5.13, 21.628], [3.314, -0.121, 23.439], [7.963, 1.986, 13.968], [7.417, 1.629, 23.016], [0.885, 4.958, 19.321], [8.891, 5.13, 21.628], [7.418, 8.629, 23.017], [8.04, 8.607, 17.792], [2.286, -0.154, 19.57], [7.625, 1.732, 17.526], [8.563, 6.879, 23.44], [6.123, 3.383, 23.388], [6.167, 1.633, 21.431], [6.315, 1.752, 19.262], [2.169, 8.628, 23.018], [2.493, 8.178, 18.101], [10.158, 3.271, 19.736], [2.168, 5.129, 23.019], [4.755, 6.88, 21.918], [7.572, 6.812, 19.464], [9.315, 6.822, 15.925], [2.168, 1.629, 23.016], [0.872, -0.117, 23.39], [3.257, 9.591, 16.086], [10.006, 3.38, 21.916], [10.004, 6.882, 21.917], [0.872, 6.885, 23.392], [0.918, 1.634, 21.433], [7.527, -0.003, 19.252], [10.173, -0.119, 19.778], [5.447, 5.389, 15.821], [6.145, 5.237, 19.26], [3.641, 8.629, 21.628], [1.296, 6.835, 16.204], [9.044, 3.322, 17.851], [8.564, -0.121, 23.439], [4.995, 3.365, 19.804], [5.095, 8.693, 15.712], [2.3, 1.382, 17.651], [3.313, 6.877, 23.441], [3.64, 1.632, 21.627], [0.785, 3.77, 17.125], [8.89, 8.631, 21.628], [3.729, -0.185, 18.112], [3.314, 3.379, 23.442], [10.726, 6.945, 19.74], [10.004, -0.119, 21.915], [5.01, -0.185, 19.788], [6.93, 1.506, 15.575], [7.439, 3.577, 19.141], [4.753, -0.119, 21.916], [6.122, -0.116, 23.389], [0.919, 5.135, 21.434], [8.89, 1.631, 21.626], [6.122, 6.883, 23.392], [0.959, 8.783, 19.347], [0.919, 8.633, 21.432], [8.622, 0.137, 15.934], [2.142, 3.283, 19.58], [7.419, 5.129, 23.018], [6.169, 8.633, 21.434], [5.068, 6.964, 19.775], [4.934, 4.824, 17.667], [8.564, 3.379, 23.441], [1.058, 1.582, 19.342], [10.153, 1.531, 17.769], [5.342, 8.945, 17.65], [4.648, 4.801, 13.918], [5.863, -0.08, 15.172], [8.876, -0.047, 17.77], [4.934, 1.488, 17.815], [8.542, 6.74, 17.583], [6.208, 3.439, 15.444], [9.534, 5.46, 13.522], [0.873, 5.002, 11.785], [6.129, 7.124, 15.107], [3.906, 6.808, 16.255], [3.593, 3.295, 18.045], [9.962, 1.25, 13.749], [9.639, 5.314, 18.257], [8.937, 4.01, 16.019], [1.46, 2.336, 15.985], [10.551, 9.291, 17.535], [9.197, 5.877, 10.81], [6.702, 3.72, 13.31], [1.229, 9.064, 15.802], [3.029, 4.753, 12.991], [1.875, 5.248, 14.238], [3.453, 6.276, 11.923]]}, "run_times": ["melt and quench of 2 cells with the learned potential PET-MAD, 64 runs (168 atoms): 2,389 to 7,216 s each on 4 vCPUs (AMD EPYC, Intel Xeon).", "r²SCAN relaxation, 128 runs (168 atoms): 129 to 948 s each on 16 vCPUs (AMD EPYC, Intel Xeon).", "HSE06 single point, 4 runs (168 atoms): 418 to 875 s each on 16 vCPUs (AMD EPYC, Intel Xeon)."]}